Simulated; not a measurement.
{"material": "amorphous SiO₂/largely crystalline HfO₂ with an oxide layer of 50% Mo and 50% Pr", "family": "dipole layers between amorphous silica and largely crystalline hafnia", "design": {"dopant": "Pr", "codopant": "Mo", "share": 50}, "added_cations_1e14_per_cm2": {"Mo": 3.63, "Pr": 3.63}, "method": "Learned potentials made this structure. NEP89 quenched the two films, and PET-MAD relaxed them, and then, with every mass set to 25 u, melted the middle of the stack at 5000 K, held it at 3200 K for 4.5 ps, cooled it to 1400 K in 9 ps and then to 100 K, and relaxed it. r²SCAN in our DFT code at 500 eV (PAW, Γ point, dipole correction) then relaxed it for up to 12 steps, towards 0.12 eV/Å. Atoms tagged 0 stayed where the potentials put them, and those tagged 2 moved as one body. The undoped stacks' and crystalline oxides' values were calculated beforehand in our DFT code, with the same PAW files. A threshold shift is the vacuum step of a blank, which is the same stack with a layer of HfO₂, less this stack's. The learned potential is poor for open 4f shells, so it melted La in place of Pr, and only the DFT relaxation tells the two apart. There Pr is trivalent, with its 4f electrons held in the core, so their levels are left out of the gap.", "check_against_measurements": "This method missed its check: for six elements, differences between mean shifts were 0.32 V off, where 0.25 was allowed and predicting no change gives 0.44. That supports a large change's direction, and not its size. The other quantities are unchecked. No measured shift was compared for Mo. No measured shift was compared for Pr.", "limits": "There is no silicon channel, gate metal or fixed charge, and the layer was put at the interface by hand. The potentials have no explicit long-range electrostatics. PET-MAD's energies favour large dipoles more than r²SCAN's do, so it probably exaggerates differences between layers. The slab's free faces can set its gap. The melt's height is fixed by an assumed volume for each oxide, which the added thickness mostly repeats.", "note": "This is one small glass. Its step scatters from glass to glass by 0.6 to 1.2 V, depending on the layer, so only the mean of many is a prediction. A state's shares are as our DFT code divides it among the atoms, and another division would give other shares.", "caution": "Some of these results are doubtful; see the notes after them.", "zero_of_the_shifts": "The blank only adds HfO₂ to HfO₂, which should shift nothing, yet its vacuum step lies 0.26 ± 0.05 V from that of the stack with no layer, for an unknown cause. So the zero of these shifts is unsure by about that much, and those from the blank were mostly more negative than the measured ones.", "threshold_shift_of_all_cells_V": {"mean": -0.447, "standard_error": 0.077, "cells": 127, "mean_from_the_stack_with_no_layer": -0.185}, "r2SCAN": {"vacuum_step_hafnia_less_silica_eV": 0.09, "slab_gap_eV": 1.377, "highest_filled_state_shares": {"O": 0.96, "Si": 0.0, "Hf": 0.04, "Pr": 0.0, "Mo": 0.0}, "lowest_empty_state_shares": {"O": 0.39, "Si": 0.02, "Hf": 0.01, "Pr": 0.01, "Mo": 0.57}, "threshold_shift_V": -1.73, "largest_force_left_eV_per_angstrom": 0.076, "dopants": {"Mo": {"effective_coordination_number": 4.41, "oxygen_bond_angstrom": 1.818, "share_of_its_oxygens_on_Si": 0.26, "share_of_its_oxygens_on_Hf": 0.47}, "Pr": {"effective_coordination_number": 5.24, "oxygen_bond_angstrom": 2.398, "share_of_its_oxygens_on_Si": 0.23, "share_of_its_oxygens_on_Hf": 0.64}}, "Si_O_Si_bridges": 42, "oxygens_on_one_Si": 12, "O_O_bonds": 0}, "HSE06_on_that_structure": {"vacuum_step_hafnia_less_silica_eV": 0.069, "slab_gap_eV": 2.394}, "structure_from_the_learned_potentials": {"cell_angstrom": [10.5, 10.5, 30.0], "elements": "O O Si O Si O Si O O O O Si O Si O O Si O O O O O O Si O O O O Si O O O Si Si Si O O Si O O Si O Si O O Si Si O O Si O Si Si O Si Si O O O O O O O O O O O Si O O Si Si O O Hf Hf O O O Hf Hf O O O O Hf Hf O Hf O Hf Hf O O O O O O O Hf Hf O O O O O O O O O Hf Hf O O O Hf Hf O O Hf O Hf O O O O Hf O Hf Hf O Hf Hf O O O O O Hf O Hf O O O O O Pr Pr Mo O O Pr O O O O O O Pr O O Mo Mo O O O O O O Mo", "tags": "00001100111011010101000000110000100001011011001110101111010001100100101011122122111212212221211121221111211112211212122221222111222112221212122111111111111111111111111111", "positions_angstrom": [[2.664, 7.051, 7.373], [5.564, 3.476, 7.845], [6.219, 0.589, 6.874], [2.446, 10.055, 8.784], [2.389, 0.584, 13.059], [3.356, 1.32, 11.935], [6.163, 3.412, 6.344], [1.375, 8.033, 5.34], [9.642, 0.192, 12.322], [6.728, 6.868, 9.894], [10.404, 8.025, 11.835], [8.824, 4.387, 7.162], [3.444, 10.156, 13.947], [4.963, 1.232, 11.804], [7.292, 1.156, 7.987], [0.493, 5.465, 11.016], [5.41, 6.345, 5.851], [4.239, 7.45, 9.504], [6.736, 7.254, 5.541], [0.133, 9.925, 10.022], [0.376, 8.959, 7.592], [8.032, 5.595, 7.842], [9.531, 3.603, 8.402], [0.558, 3.048, 8.424], [3.46, 4.846, 8.423], [6.916, 9.828, 6.14], [9.14, 4.176, 15.666], [5.546, 1.382, 10.282], [0.179, 8.973, 5.993], [4.008, 6.889, 5.156], [3.392, 2.081, 8.445], [5.607, 4.732, 5.527], [0.699, 3.827, 11.327], [7.649, 8.38, 6.332], [3.836, 6.4, 8.3], [9.908, 4.815, 6.021], [5.872, 1.86, 5.877], [0.148, 9.649, 11.626], [5.21, 6.528, 7.449], [1.339, 7.677, 9.7], [8.065, 1.22, 17.748], [7.77, 8.082, 7.942], [5.663, 8.079, 10.082], [9.326, 6.907, 9.698], [9.162, 8.438, 5.694], [3.307, 0.58, 7.822], [7.978, 6.815, 8.874], [8.022, 2.039, 13.187], [9.903, 2.872, 11.635], [0.934, 4.253, 5.916], [7.195, 5.4, 14.557], [4.21, 3.451, 8.708], [6.875, 0.637, 9.594], [5.439, 2.617, 12.673], [1.121, 9.148, 8.988], [8.893, 1.602, 11.92], [0.987, 2.714, 5.294], [4.5, 3.797, 10.321], [1.383, 4.032, 7.445], [1.86, 5.415, 5.283], [4.829, 0.07, 7.57], [1.205, 3.172, 9.901], [8.082, 1.146, 10.542], [2.594, 0.757, 6.367], [7.766, 3.491, 6.362], [5.522, 10.435, 12.533], [0.278, 0.039, 5.487], [2.464, 6.873, 5.753], [6.96, 4.667, 11.559], [0.528, 1.597, 7.676], [0.149, 6.974, 10.582], [1.073, 1.298, 6.146], [3.363, 9.425, 16.956], [8.41, 1.481, 16.183], [1.037, 5.696, 17.575], [2.555, 8.598, 24.423], [1.085, 8.601, 23.029], [1.998, 1.025, 16.841], [9.056, 8.609, 22.822], [2.557, 1.596, 24.422], [9.221, 8.72, 20.656], [9.428, 1.45, 18.614], [9.972, 6.858, 21.103], [1.409, 10.349, 24.843], [3.717, 2.496, 18.253], [2.556, 5.094, 24.42], [10.473, 3.347, 23.307], [1.468, 1.486, 13.962], [7.81, 5.1, 24.407], [3.854, 6.847, 24.793], [5.219, 6.849, 23.317], [3.748, 7.509, 17.505], [3.853, 10.347, 24.798], [3.159, 7.71, 13.054], [7.887, 0.025, 20.514], [7.379, 8.055, 20.049], [9.056, 1.599, 22.825], [5.668, 6.96, 16.789], [1.088, 5.097, 23.024], [5.217, 10.348, 23.32], [9.338, 4.914, 20.631], [10.486, 3.258, 21.158], [4.952, 0.311, 18.564], [5.049, 3.136, 21.028], [3.802, 8.602, 22.837], [9.98, 8.912, 18.741], [10.387, 10.35, 21.189], [8.041, 3.105, 20.66], [0.252, 6.266, 15.79], [6.331, 8.6, 23.024], [5.22, 3.348, 23.317], [6.651, 6.65, 18.657], [1.664, 7.687, 17.754], [6.334, 1.597, 23.03], [3.397, 6.397, 15.689], [10.475, 6.849, 23.306], [6.366, 3.547, 19.679], [9.106, 6.852, 24.775], [6.663, 10.346, 24.842], [7.808, 8.6, 24.409], [9.059, 5.1, 22.822], [3.796, 4.191, 17.241], [1.409, 3.349, 24.844], [9.105, 10.351, 24.785], [3.805, 1.595, 22.836], [7.426, 5.344, 19.979], [6.172, 9.713, 19.782], [10.318, 5.027, 18.898], [7.811, 1.597, 24.413], [10.471, 10.351, 23.31], [3.854, 3.344, 24.792], [1.228, 9.648, 17.841], [9.319, 1.55, 20.674], [6.334, 5.1, 23.023], [6.664, 3.352, 24.838], [1.412, 6.846, 24.838], [5.048, 8.005, 19.009], [9.104, 3.35, 24.778], [8.836, 8.77, 16.978], [3.805, 5.094, 22.836], [5.354, 6.095, 15.049], [1.087, 1.6, 23.028], [6.665, 6.85, 24.836], [8.298, 6.968, 17.662], [5.52, 8.161, 14.418], [1.614, 9.95, 12.204], [7.003, 2.85, 14.992], [0.242, 2.04, 15.727], [9.026, 5.891, 14.948], [6.356, 9.536, 9.685], [5.34, 8.097, 11.667], [3.337, 1.458, 20.602], [10.363, 9.916, 16.354], [6.885, 2.233, 18.202], [2.227, 0.063, 19.239], [5.001, 4.191, 15.633], [7.531, 10.119, 17.777], [9.804, 5.741, 13.424], [1.808, 5.795, 13.897], [1.831, 4.089, 16.539], [5.051, 10.39, 21.191], [4.511, 8.827, 13.169], [3.795, 0.783, 17.252], [2.996, 5.702, 18.297], [8.59, 7.671, 15.205], [5.497, 4.854, 18.366], [1.72, 3.954, 12.564], [4.774, 1.335, 15.946], [4.644, 5.398, 13.022], [5.365, 4.265, 11.849]]}, "structure_after_r2SCAN": {"cell_angstrom": [10.5, 10.5, 30.0], "elements": "O O Si O Si O Si O O O O Si O Si O O Si O O O O O O Si O O O O Si O O O Si Si Si O O Si O O Si O Si O O Si Si O O Si O Si Si O Si Si O O O O O O O O O O O Si O O Si Si O O Hf Hf O O O Hf Hf O O O O Hf Hf O Hf O Hf Hf O O O O O O O Hf Hf O O O O O O O O O Hf Hf O O O Hf Hf O O Hf O Hf O O O O Hf O Hf Hf O Hf Hf O O O O O Hf O Hf O O O O O Pr Pr Mo O O Pr O O O O O O Pr O O Mo Mo O O O O O O Mo", "tags": "00001100111011010101000000110000100001011011001110101111010001100100101011122122111212212221211121221111211112211212122221222111222112221212122111111111111111111111111111", "positions_angstrom": [[2.664, 7.051, 7.373], [5.564, 3.476, 7.845], [6.219, 0.589, 6.874], [2.446, 10.055, 8.784], [2.518, 0.322, 13.159], [3.456, 0.968, 11.957], [6.163, 3.412, 6.344], [1.375, 8.033, 5.34], [9.69, 0.085, 12.338], [6.765, 6.815, 9.892], [10.385, 7.911, 11.823], [8.824, 4.387, 7.162], [3.58, 9.881, 14.033], [5.069, 0.976, 11.888], [7.292, 1.156, 7.987], [0.469, 5.36, 10.986], [5.41, 6.345, 5.851], [4.26, 7.451, 9.492], [6.736, 7.254, 5.541], [0.221, 9.866, 10.088], [0.376, 8.959, 7.592], [8.032, 5.595, 7.842], [9.531, 3.603, 8.402], [0.558, 3.048, 8.424], [3.46, 4.846, 8.423], [6.916, 9.828, 6.14], [9.649, 3.603, 15.81], [5.651, 1.268, 10.376], [0.179, 8.973, 5.993], [4.008, 6.889, 5.156], [3.392, 2.081, 8.445], [5.607, 4.732, 5.527], [0.802, 3.752, 11.321], [7.649, 8.38, 6.332], [3.836, 6.4, 8.3], [9.908, 4.815, 6.021], [5.872, 1.86, 5.877], [0.196, 9.522, 11.685], [5.21, 6.528, 7.449], [1.364, 7.616, 9.689], [8.756, 0.45, 17.672], [7.77, 8.082, 7.942], [5.698, 8.024, 10.09], [9.379, 6.882, 9.645], [9.162, 8.438, 5.694], [3.307, 0.58, 7.822], [8.007, 6.81, 8.871], [8.018, 1.918, 13.064], [10.046, 2.748, 11.671], [0.934, 4.253, 5.916], [7.716, 4.897, 14.627], [4.21, 3.451, 8.708], [6.951, 0.573, 9.6], [5.44, 2.388, 12.727], [1.145, 9.103, 8.999], [8.994, 1.501, 11.884], [0.987, 2.714, 5.294], [4.508, 3.705, 10.316], [1.383, 4.032, 7.445], [1.86, 5.415, 5.283], [4.829, 0.07, 7.57], [1.242, 3.116, 9.865], [8.22, 1.059, 10.471], [2.594, 0.757, 6.367], [7.766, 3.491, 6.362], [5.667, 10.204, 12.628], [0.278, 0.039, 5.487], [2.464, 6.873, 5.753], [7.063, 4.318, 11.45], [0.528, 1.597, 7.676], [0.178, 6.883, 10.579], [1.073, 1.298, 6.146], [3.994, 8.744, 16.985], [9.032, 0.872, 16.137], [1.754, 5.054, 17.639], [3.422, 7.609, 24.379], [1.952, 7.612, 22.985], [2.711, 0.353, 16.739], [9.923, 7.62, 22.778], [3.424, 0.607, 24.378], [10.02, 7.772, 20.632], [10.164, 0.638, 18.495], [10.79, 5.911, 21.044], [2.277, 9.361, 24.799], [4.358, 1.754, 18.299], [3.424, 4.105, 24.376], [11.34, 2.359, 23.263], [1.703, 1.312, 14.076], [8.677, 4.111, 24.363], [4.722, 5.858, 24.748], [6.086, 5.86, 23.273], [4.445, 6.845, 17.587], [4.72, 9.358, 24.754], [3.292, 7.454, 13.144], [8.696, -0.877, 20.453], [8.231, 7.201, 19.803], [9.923, 0.61, 22.781], [6.301, 6.271, 16.758], [1.955, 4.108, 22.98], [6.084, 9.36, 23.275], [10.15, 3.968, 20.608], [11.309, 2.296, 21.1], [5.578, -0.492, 18.586], [5.89, 2.23, 21.004], [4.669, 7.614, 22.792], [10.699, 8.029, 18.694], [11.186, 9.383, 21.138], [8.864, 2.198, 20.61], [0.832, 5.726, 15.958], [7.199, 7.611, 22.979], [6.088, 2.359, 23.272], [7.409, 5.777, 18.541], [2.428, 6.996, 17.982], [7.201, 0.608, 22.986], [3.927, 5.92, 15.712], [11.342, 5.86, 23.261], [7.188, 2.732, 19.685], [9.974, 5.863, 24.731], [7.531, 9.358, 24.797], [8.676, 7.611, 24.364], [9.927, 4.112, 22.778], [4.489, 3.458, 17.267], [2.276, 2.36, 24.799], [9.972, 9.362, 24.741], [4.673, 0.606, 22.792], [8.26, 4.501, 19.888], [6.976, 8.872, 19.654], [11.083, 4.136, 18.845], [8.678, 0.609, 24.368], [11.338, 9.362, 23.266], [4.721, 2.355, 24.748], [1.918, 8.944, 17.814], [10.14, 0.602, 20.635], [7.201, 4.111, 22.978], [7.532, 2.363, 24.794], [2.279, 5.857, 24.794], [5.838, 7.166, 19.033], [9.971, 2.361, 24.734], [9.556, 8.004, 16.981], [4.673, 4.106, 22.792], [5.819, 5.625, 14.988], [1.955, 0.611, 22.983], [7.533, 5.862, 24.792], [8.959, 6.024, 17.348], [5.706, 7.771, 14.428], [1.636, 9.726, 12.36], [7.551, 2.41, 15.158], [0.817, 1.634, 16.11], [9.499, 5.355, 15.124], [6.399, 9.477, 9.691], [5.388, 7.951, 11.671], [4.253, 0.521, 20.566], [11.026, 9.153, 16.357], [7.576, 1.39, 18.242], [2.737, -0.501, 19.197], [5.499, 3.682, 15.548], [8.225, 9.362, 17.698], [10.339, 5.206, 13.62], [2.246, 5.466, 13.986], [2.491, 3.442, 16.606], [5.903, 9.43, 21.139], [4.662, 8.557, 13.264], [4.456, 0.125, 17.252], [3.774, 4.978, 18.301], [9.182, 7.172, 15.134], [6.29, 3.984, 18.275], [1.997, 3.849, 12.379], [5.485, 0.757, 16.01], [4.898, 5.155, 13.028], [5.476, 3.966, 11.83]]}, "notes_on_the_results": {"known_limit": "Where our DFT code holds a lanthanide's 4f shell in the core, it uses pslibrary's PAW files with an added f projector. That projector was set by agreement with VASP, so a repeat in VASP isn't wholly independent. "}, "run_times": ["melt and quench of 2 cells with the learned potential PET-MAD, 64 runs (170 atoms): 4,188 to 8,327 s each on 4 vCPUs (AMD EPYC).", "r²SCAN relaxation in our DFT code, 128 runs (170 atoms): 178 to 1,289 s each on 16 vCPUs (AMD EPYC, Intel Xeon).", "HSE06 single point in our DFT code, 4 runs (170 atoms): 519 to 1,327 s each on 16 vCPUs (AMD EPYC, Intel Xeon)."]}